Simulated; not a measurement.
{"formula": "Ga2SBr2", "space_group": "P2_1/m", "property": "orbital make-up of the electronic states", "method": {"name": "r²SCAN+rVV10, with Löwdin's projections of the states", "program": "our DFT code", "known_error": "In our tests on 61 crystals, our DFT code and VASP agreed within 0.05 eV on a centre and 1 point on a share nine times in ten, but another choice of orbitals often changes a share by 10 to 60% of itself, and typically moves a centre by 0.1 eV, or by 0.3 for an early metal's d and 0.7 for a metal's p."}, "notes": ["Our DFT code projects the states on free atoms' orbitals, made orthogonal by Löwdin's method, and our own script averages over energy, so counts and shares are approximate.", "A shell's centre is the mean energy of the middle 80% of its filled states, over all its element's atoms, and its marks are the means around their 10% and 90% points. Its count includes its share of the bonds, so a formally empty shell has one too.", "Energies are from the valence-band top, and states are counted down to −17 eV. A shell may have gaps between its marks, so its centre is a mean and needn't be a level. Weight in a distant band can pull a mark far out, and the centre too.", "The shares of the highest filled and the lowest empty state are means over any states that are degenerate with them. Those within 0.3 eV can differ, since a flatter band nearby can outweigh that state.", "The rest of the states lies in shells that aren't named, such as most elements' outer s, or in no orbital, as between the atoms.", "These states are calculated without spin–orbit coupling, which would split Br 4p.", "The remaining notes are on the crystal's structure and ground state.", "The gap in r²SCAN+rVV10 is typically 20 to 30% too narrow, by our tests."], "structure": {"cell": {"a": 6.872, "b": 6.543, "c": 6.914, "beta": 110.18}, "sites": [["Ga", "4f", 0.153, 0.0005, 0.1531], ["S", "2e", 0.6603, 0.25, 0.6604], ["Br", "2e", 0.0731, 0.25, 0.3926], ["Br", "2e", 0.3956, 0.25, 0.0759]], "relaxed_in": "r²SCAN+rVV10", "starting_structure": "a calculated one from the Alexandria database"}, "values": {"filled_shells": {"Ga 4s": {"electrons_per_atom": 1.1, "centre_eV": -6.1, "lower_mark_eV": -12.2, "upper_mark_eV": -1.8}, "Ga 4p": {"electrons_per_atom": 1.7, "centre_eV": null, "lower_mark_eV": null, "upper_mark_eV": -0.8}, "S 3p": {"electrons_per_atom": 4.6, "centre_eV": -1.82, "lower_mark_eV": -4.8, "upper_mark_eV": -0.4}, "Br 4p": {"electrons_per_atom": 5.2, "centre_eV": -2.64, "lower_mark_eV": -5.0, "upper_mark_eV": -1.2}}, "shares_within_0.3_eV_of_the_valence_band_top_percent": {"Br 4p": 38, "S 3p": 33, "Ga 4p": 18, "Ga 4s": 7, "the rest": 3}, "shares_within_0.3_eV_of_the_conduction_band_bottom_percent": {"Ga 4s": 43, "Br 4p": 20, "Ga 4p": 19, "S 3p": 9, "the rest": 9}, "shares_of_the_highest_filled_state_percent": {"Br 4p": 39, "S 3p": 34, "Ga 4p": 18, "Ga 4s": 5, "the rest": 3}, "shares_of_the_lowest_empty_state_percent": {"Ga 4s": 38, "Ga 4p": 26, "Br 4p": 23, "S 3p": 4, "the rest": 9}}, "ground_state": {"method": "r²SCAN+rVV10", "program": "our DFT code", "energy_above_hull_meV_per_atom": 91, "magnetic_order": "none"}, "notes_on_the_results": {"notes": ["Part of Ga 4p lies far down, among the s bands, which pull its lower mark down to −14.2 eV, and can pull its centre too, which comes out at −4.82 eV, so neither is given as a value.", "The remaining notes are on the crystal's structure and ground state.", "The crystal's structure is within 0.1 Å of space group Cmcm.", "The crystal's relaxation began in space group P-1 with 10 atoms in the primitive cell, and ended within 0.03 Å of the higher symmetry of space group P2_1/m."]}, "run_times": {"this_property": ["Our DFT code, r²SCAN+rVV10 single point with density of states (10 atoms, 4×4×4 k-mesh, 9×9×9 k-mesh for the density of states): 55 s on 16 vCPUs (Intel Xeon)."]}}